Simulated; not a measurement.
{"formula": "Sn5Ge3Br16", "space_group": "Cm", "property": "relaxed structure and formation energy", "method": {"name": "r²SCAN+rVV10", "program": "dft"}, "notes": ["The values with spin–orbit coupling rest on a further run, with no atom moved. All the others leave it out.", "The hull is built from a list of measured and predicted phases of these elements, in the same method. Most of those were relaxed by a learned potential and then loosely by DFT, which in a few left the potential's cell as it was.", "A label such as Sn1 counts that element's sites, in the structure's order.", "Our list of phases has no other structure of this formula, so none was compared.", "The gap of a halide in r²SCAN+rVV10 is typically 25 to 35% too narrow, by our tests."], "structure": {"cell": {"a": 14.457, "b": 8.259, "c": 13.524, "beta": 90.49}, "sites": [["Sn", "2a", 0, 0, 0], ["Sn", "2a", 0.1693, 0, 0.2471], ["Sn", "2a", 0.5104, 0, 0.7548], ["Sn", "4b", 0.4168, 0.2506, 0.4905], ["Ge", "2a", 0.6712, 0, 0.5097], ["Ge", "4b", 0.2598, 0.2369, 0.9847], ["Br", "2a", 0.003, 0, 0.348], ["Br", "2a", 0.1874, 0, 0.867], ["Br", "2a", 0.3435, 0, 0.094], ["Br", "2a", 0.3362, 0, 0.6098], ["Br", "2a", 0.4815, 0, 0.3651], ["Br", "2a", 0.667, 0, 0.8791], ["Br", "2a", 0.8093, 0, 0.6271], ["Br", "2a", 0.8392, 0, 0.1119], ["Br", "4b", 0.088, 0.2542, 0.6327], ["Br", "4b", 0.0906, 0.2448, 0.1254], ["Br", "4b", 0.2449, 0.2708, 0.3854], ["Br", "4b", 0.4001, 0.2643, 0.8661]], "relaxed_in": "r²SCAN+rVV10", "before_relaxation": {"source": "a calculated one from the Alexandria database", "space_group": "Cm", "cell": {"a": 14.919, "b": 8.513, "c": 13.824, "beta": 90.22}, "sites": [["Sn", "2a", 0, 0, 0], ["Sn", "2a", 0.1718, 0, 0.2509], ["Sn", "2a", 0.5183, 0, 0.7579], ["Sn", "4b", 0.4276, 0.2481, 0.4972], ["Ge", "2a", 0.6855, 0, 0.5016], ["Ge", "4b", 0.2605, 0.2404, 0.9916], ["Br", "2a", 0.0088, 0, 0.3655], ["Br", "2a", 0.1881, 0, 0.8803], ["Br", "2a", 0.3329, 0, 0.1079], ["Br", "2a", 0.3525, 0, 0.6216], ["Br", "2a", 0.4996, 0, 0.3774], ["Br", "2a", 0.6779, 0, 0.8849], ["Br", "2a", 0.8225, 0, 0.6212], ["Br", "2a", 0.8398, 0, 0.1111], ["Br", "4b", 0.0908, 0.2653, 0.6318], ["Br", "4b", 0.0972, 0.2345, 0.1278], ["Br", "4b", 0.2552, 0.2685, 0.3893], ["Br", "4b", 0.407, 0.253, 0.8806]]}}, "values": {"formation_energy_eV_per_atom": -0.686, "energy_above_hull_meV_per_atom": 46, "cohesive_energy_eV_per_atom": 2.9, "band_gap_eV": 2.54, "gap_is_direct": false, "least_direct_gap_eV": 2.63, "density_g_per_cm3": 4.3, "volume_Å3_per_atom": 33.64, "magnetic_order": "none", "formation_energy_with_spin_orbit_eV_per_atom": -0.677, "band_gap_with_spin_orbit_eV": 2.49, "least_direct_gap_with_spin_orbit_eV": 2.58, "dimensions_of_bonding": 3, "is_polar": true, "nearest_neighbours_Å": {"Ge–Br": 2.54, "Sn–Br": 2.77}, "neighbours": {"Sn1, Sn2, Sn3 and Sn4": "6 Br at 2.77 to 3.27 Å [SnBr₆ octahedron, uneven bonds, angles 80 to 98°]", "Ge1": "5 Br (1 at 2.54, 2 at 2.75 and 2 at 2.89 Å) [GeBr₅ square pyramid; 1 more Br at 3.35 Å]", "Ge2": "6 Br at 2.61 to 3.11 Å [GeBr₆ octahedron, uneven bonds, angles 85 to 94°]", "Br1 and Br4": "3 Sn at 2.77 to 3.18 Å", "Br2 and Br3": "2 Ge at 2.73 Å (92° apart) and 1 Sn at 3.26 to 3.27 Å", "Br5": "2 Sn at 2.84 Å (94° apart)", "Br6 and Br8": "1 Sn at 2.78 to 2.81 Å and 2 Ge at 2.92 to 2.99 Å", "Br7, Br11 and Br12": "1 Ge at 2.54 to 2.75 Å and 2 Sn at 2.86 to 3.18 Å", "Br9 and Br10": "2 Sn at 2.84 to 3.12 Å and 1 Ge at 2.89 to 3.11 Å"}, "shortest_distances_of_other_pairs_Å": {"Ge–Ge": 3.91}, "lowest_mixture_of_other_formulas": [{"formula": "SnBr2", "space_group": "Pnma", "share_of_atoms": 0.625, "formation_energy_eV_per_atom": -0.832, "structure_is_from": "the Materials Project"}, {"formula": "GeBr2", "space_group": "P2_1/c", "share_of_atoms": 0.375, "formation_energy_eV_per_atom": -0.563, "structure_is_from": "the Materials Project"}], "energy_above_that_mixture_meV_per_atom": 46}, "notes_on_the_results": {"notes": ["DFT reaches this structure both by itself and after a learned potential has taken the relaxation's first steps. No distortion of lower symmetry was looked for, except any that an order of spins or orbitals brings, so the crystal may be unstable against one.", "Through its 6 Br, each Sn shares edges with 1 to 3 Sn and 1 to 4 Ge, and corners with 2 to 4 Sn (Sn–Br–Sn 120 to 131°) and 0 to 4 Ge. Through its 5 Br, Ge1 shares edges with 3 Sn, and corners with 4 Sn. Through its 6 Br, Ge2 shares edges with 3 Sn and 2 Ge, and corners with 2 Sn.", "The formation energy is relative to grey Sn, diamond Ge and solid Br₂.", "No moments survive from a start with parallel spins.", "The band gap is indirect, from the zone-boundary point k = (1, 0, −0.5) to Γ. The least direct gap lies at Γ. Here k is in the reciprocal axes of the conventional cell."], "on_the_method": {"known_error": "On compounds with a large volume per atom in our tests, it missed measured formation enthalpies by 0.06 eV per atom and volumes by 1.7% on average. Its competing phases and elements may have used any of our builds. Put on one zero, their energies agreed within 0.13 meV per atom in nine of ten, but about one magnetic run in fifty ended in another state."}}, "run_times": {"relaxation_and_ground_state": ["The learned potential PET-MAD, first guess at the structure, which DFT may not use (24 atoms): 6 s on 4 vCPUs (AMD EPYC).", "r²SCAN+rVV10 single point, 2 runs (24 atoms, 18 k-points, spin-polarised): 19 to 34 s each on 16 vCPUs (Intel Xeon).", "r²SCAN+rVV10 single point (24 atoms, 9 k-points): 20 s on 4 vCPUs (Intel Xeon).", "r²SCAN+rVV10 relaxation, 3 runs (24 atoms): from 32 s (48 k-points, 2 steps) to 73 s (18 k-points, 13 steps) on 16 vCPUs (Intel Xeon), summing to 2.4 min.", "r²SCAN+rVV10 single point with band energies, 2 runs (24 atoms, 18 k-points): 50 s (bands at 31 k-points) and 51 s (bands at 38 k-points) on 16 vCPUs (Intel Xeon).", "r²SCAN+rVV10+SOC single point with band energies (24 atoms, 9 k-points, bands at 10 k-points): 31 s on 16 vCPUs (Intel Xeon).", "Together these used 89 vCPU-minutes."]}}